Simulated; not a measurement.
{"formula": "Au4Sb", "space_group": "I4/m", "property": "orbital make-up of the electronic states", "method": {"name": "r²SCAN, with Löwdin's projections of the states", "program": "our DFT code", "known_error": "In our tests on 61 crystals, our DFT code and VASP agreed within 0.05 eV on a centre and 1 point on a share nine times in ten, but another choice of orbitals often changes a share by 10 to 60% of itself, and typically moves a centre by 0.1 eV, or by 0.3 for an early metal's d and 0.7 for a metal's p."}, "notes": ["Our DFT code projects the states on free atoms' orbitals, made orthogonal by Löwdin's method, and our own script averages over energy, so counts and shares are approximate.", "A shell's centre is the mean energy of the middle 80% of its filled states, over all its element's atoms, and its marks are the means around their 10% and 90% points. Its count includes its share of the bonds, so a formally empty shell has one too.", "Energies are from the Fermi level, and states are counted down to −12 eV, or −17 for Sb 5s and Sb 5p. A shell may have gaps between its marks, so its centre is a mean and needn't be a level. Weight in a distant band can pull a mark far out, and the centre too.", "Densities of states are of both spins, and are converged to about 5%, except beside narrow peaks and in dips. Those at the Fermi level are averaged over about 0.1 eV, so beside a steep edge they take in its tail.", "These states are calculated without spin–orbit coupling, which would split Au 5d and Sb 5p."], "caution": "Some of these results are doubtful; see the notes after them.", "structure": {"cell": {"a": 6.841, "c": 4.067}, "sites": [["Au", "8h", 0.1922, 0.3945, 0], ["Sb", "2a", 0, 0, 0]], "relaxed_in": "r²SCAN", "starting_structure": "a calculated one from the Alexandria database"}, "values": {"filled_shells": {"Au 5d": {"electrons_per_atom": 9.7, "centre_eV": -4.5, "lower_mark_eV": -6.3, "upper_mark_eV": -2.7}, "Sb 5s": {"electrons_per_atom": 1.9, "centre_eV": -9.31, "lower_mark_eV": -11.5, "upper_mark_eV": -2.0}, "Sb 5p": {"electrons_per_atom": 3.4, "centre_eV": -4.4, "lower_mark_eV": -7.4, "upper_mark_eV": -0.6}}, "states_at_the_fermi_level_per_eV_per_atom": 0.26, "mean_states_per_eV_per_atom_in_ranges_from_the_fermi_level": {"−1.5 to 0 eV": 0.32, "−0.3 to 0 eV": 0.29, "0 to 0.3 eV": 0.27, "0 to 1.5 eV": 0.33}, "shares_at_the_fermi_level_percent": {"Sb 5p": 31, "Au 5d": 24, "Sb 5s": 3, "the rest": 42}, "states_at_the_fermi_level_per_eV_per_atom_of_its_element": {"Au 5d": 0.079, "Sb 5s": 0.039, "Sb 5p": 0.41}}, "ground_state": {"method": "r²SCAN", "program": "our DFT code", "energy_above_hull_meV_per_atom": 107, "magnetic_order": "none"}, "notes_on_the_results": {"notes": ["Within 1.5 eV of the Fermi level the density of states, per eV and atom and averaged over about 0.1 eV, is highest (0.42) at −0.60 eV. Within 1.5 eV of the Fermi level it is lowest (0.26) at −1.10 eV.", "The rest of the states lies in shells that aren't named, such as most elements' outer s, or in no orbital, as between the atoms. At the Fermi level it is so large that the named shells are a poor description. Most metals' empty p shells aren't projected on, so their neighbours' counts and shares take in part of that weight."]}, "run_times": {"this_property": ["Our DFT code, r²SCAN single point with density of states (5 atoms, 10×10×10 k-mesh, 19×19×19 k-mesh for the density of states): 21 s on 16 vCPUs (AMD EPYC)."]}}